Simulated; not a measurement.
{"formula": "La2NiRhBi4", "space_group": "P-4m2", "property": "Bader charges", "method": {"name": "r²SCAN+rVV10, with Bader's analysis of the density", "program": "our DFT code", "known_error": "In our tests on over 100 crystals, our DFT code's and VASP's mean charges of an element differed by 0.01 e in the median, and by about 0.3 e at most, in perchlorates, where our DFT code's match a calculation with all the electrons."}, "notes": ["Sites are numbered by element in the order of the structure's list, and are given only where an element's atoms differ by 0.05 e or more.", "A Bader charge is not an oxidation state: in a salt it's usually smaller, and in an alloy it also counts how the atoms share the space.", "Our own script averages the atoms' charges, and gives any maximum of the density on a bond between two like atoms of a non-metal or metalloid to those atoms.", "Electrons between the atoms, as in an electride, count as an atom's unless the density has a maximum there.", "The values leave out spin–orbit coupling."], "values": {"mean_charges_e": {"La": 1.48, "Ni": -0.31, "Rh": -0.81, "Bi": -0.46}, "charges_of_unlike_sites_e": {"Bi1": -0.54, "Bi2": -0.57, "Bi3": -0.36}, "mean_basin_volumes_Å3": {"La": 23.0, "Ni": 15.7, "Rh": 20.5, "Bi": 32.1}}, "structure": {"cell": {"a": 4.606, "c": 9.93}, "sites": [["La", "2g", 0, 0.5, 0.233], ["Ni", "1a", 0, 0, 0], ["Rh", "1b", 0.5, 0.5, 0], ["Bi", "1c", 0.5, 0.5, 0.5], ["Bi", "1d", 0, 0, 0.5], ["Bi", "2g", 0, 0.5, 0.8588]], "relaxed_in": "r²SCAN+rVV10", "starting_structure": "a calculated one from the Open Quantum Materials Database"}, "ground_state": {"method": "r²SCAN+rVV10", "program": "our DFT code", "energy_above_hull_meV_per_atom": 72, "magnetic_order": "none"}, "run_times": {"this_property": ["Our DFT code, r²SCAN+rVV10 single point with Bader charges (8 atoms, 432 k-points): 49 s on 4 vCPUs (AMD EPYC)."]}}